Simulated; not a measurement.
{"series": "Guests put into the same voids of amorphous Ni₆₀Nb₄₀, in which only the guest changes", "guest": "Si", "host": "amorphous Ni₆₀Nb₄₀", "what": "One extra Si atom, put in turn into each cell's roomiest void and the roomiest that lies 4.5 Å or more from that, and the lowest way that was found out of the place in which it comes to rest. That can be the site of a host atom, which it has pushed away. These are single hops, often uphill or with neighbours moving too, and not a path across the film.", "method": "Plane-wave PAW DFT in our DFT code, in neutral cells at the host's own lattice, with a Gaussian smearing of 0.1 eV and no vibrational terms. r²SCAN relaxed the atoms to about 0.025 eV/Å, and ran climbing-image elastic bands to 0.06, at the one k-point (¼, ¼, ¼) and without the program's default test that a top has only one unstable direction. Its energies are single points with a search for lower electronic states, on a shifted 2×2×2 mesh, with a smooth cutoff centred on 510 eV, and are extrapolated to no smearing. PBEsol and RPBE have the same structures, scaled to the host's volume in that functional, with no relaxation or search of their own, so a very low barrier can come out negative. They start from r²SCAN's state, or for a foreign guest from V to Ni afresh, with a moment on it.", "search": "The learned potential PET-MAD-S 1.6 let the guest fall, up to six times, to any lower state that it found within 2 Å or behind a barrier under 0.3 eV. It then pulled it in up to 16 directions until it rested in a well 2 Å or more away, and relaxed up to six of those paths. r²SCAN ran up to four of the lowest. From r²SCAN's start, another learned potential then made bands to up to 32 points around the guest, and r²SCAN ran up to three of the lowest. Where r²SCAN met a lower start, both searches proposed again from there, for up to six rounds in all. r²SCAN's lowest band from the last start that moves the guest 1.8 Å or more is given, with any that ends in a well preferred. In 1 of the voids a like guest's result pointed to a much lower path or site, so its path, or its whole structure with this guest in its place, was tried too, with more rounds from any lower start. ", "definitions": "The solution energy is the cell's with the guest, less the host's and that of an atom of the guest's element. Where the host relaxed to a lower state once the guest was taken out, that state is the reference (host_settled_by_eV). The barrier is the path's top over its start, and the top over the element is the sum of those two. Any settling of the glass along the path counts in its top and end. An element's reference is its crystal, relaxed in each functional: diamond-type Si. A rate is (kT/h) exp(−barrier/kT), with that prefactor assumed, for a guest that is already at the start. It ignores the hop back, and so is no rate of diffusion. Neighbours lie within 0.45 Å of the sum of the two covalent radii. Charges and volumes are Bader's, and are null where the program warned of unstable basins at or beside the guest, and for Be, whose charges proved erratic. Moments are Hirshfeld's, and in a host that is otherwise no magnet a small one on the cell alone may be an artefact. atoms_near lists those within 3.6 Å of the guest, by their x, y and z from it in Å. band is at the one k-point, and gives each image's distance of the guest from its start in Å, and its energy in eV. Of the other bands, an unfinished one was usually stopped as too high, so its top is no saddle, and one to no well ends under 0.05 eV below its top. band's_warnings are the program's own codes. estimated_change_at_a_relaxed_volume_eV comes from the pressures and the bulk modulus, and isn't included in any value.", "lab_check": "This missed its check. In 16 scored cases in glasses of metals alone, the main method's mean barrier was on average 48% from the measured activation energy of diffusion (Hahn et al., 1987; Dörner and Mehrer, 1991; Sharma et al., 1994; Faupel et al., 2003; Rigoni et al., 2024), and too low in all, where our mark was 20%. So these single hops' barriers and rates shouldn't be taken for those of long-range diffusion. Changes between guests in one glass were off by a mean of 0.18 eV, or 65% of their measured size, and 8 of the 8 over 0.3 eV had the right sign. Ag's mean barrier in CuZr was 32% over a doubtful measurement that we had set aside beforehand. No solution energy was checked.", "known_errors": "Sites differ, so in nitrides and carbides a case's mean solution energy has a standard error of about 0.24 eV (34% of its typical size), and its mean barrier one of 0.23 eV (18%). In other hosts those are 0.16 eV (26%) and 0.18 eV (16%). A missed path leaves a barrier too high, and a missed site leaves a solution energy too high and usually its barrier too low. A settling of the glass that no run exposed counts as binding, and leaves a solution energy too low. The later rounds of the search lowered the first round's top by over 0.1 eV in 161 of 791 voids. In 5% of hops the motion across the top is chiefly the host's, so the barrier of the guest's own step may differ. In 15 cases, a search twice as hard from another seed moved 90 solution energies by a mean of 0.24 eV (31% of their mean size): 22 down and 14 up by over 0.1 eV, and at worst by 2.0. It moved 88 barriers by a mean of 0.29 eV (22% of their mean size): 22 down and 24 up by over 0.1 eV, and at worst by 2.5. It moved those 15 cases' mean barriers by a mean of 0.16 eV (12% of their mean size). Going from the one k-point to the mesh moved 1309 barriers of voids and vacancies by a mean of 0.05 eV (5% of their mean size), and a 3×3×3 mesh then moved 16 voids' barriers by a mean of 0.02 eV (1% of their mean size). VASP's r²SCAN, on the same structures, differed from 23 barriers by a mean of 0.005 eV (0.5% of their mean size). The test of a top's order left 13 voids' barriers unchanged, 12 of them in metallic glasses. Three more, in trial cells of nitrides, gave no comparison, as the repeat found a lower start. No larger cell was tried.", "the_host": {"cells": "3 periodic cells with no surface, chosen from four or five for a low energy and no strong Bragg peak, though so small a cell can be partly ordered or demixed. Learned potentials quenched them from the melt (NEP89, under 1 GPa, at about 1, 2 and 6 K/ps). The learned PET-MAD-S 1.6 annealed each briefly and kept whichever of 580 or more local disturbances, swaps of unlike atoms among them, lowered it, and r²SCAN relaxed it to about zero stress. Such a glass can still settle further, and a deposited film can be more porous, less pure or crystalline.", "atoms_in_a_cell": {"Nb": 40, "Ni": 60}, "in_r²SCAN_without_spin": {"density_g_cm3": 8.9, "one_cell's_rough_bulk_modulus_GPa": 210, "states_at_the_Fermi_level_per_eV_and_atom": 0.9, "mean_Bader_charges_e": {"Nb": 0.94, "Ni": -0.62}}}, "over_the_voids": {"solution_energy_eV": {"count": 6, "mean": {"r²SCAN": -1.2, "PBEsol": -1.27, "RPBE": -1.05}, "r²SCAN's_range": [-2.23, -0.24], "r²SCAN's_standard_error": 0.32, "methods'_agreement_beyond_0.05_eV": {"on_each_member's_sign": {"agree": 6, "disagree": 0}, "on_each_pair's_order": {"agree": 15, "disagree": 0}}}, "barrier_eV": {"count": 6, "mean": {"r²SCAN": 1.37, "PBEsol": 1.37, "RPBE": 1.24}, "r²SCAN's_range": [0.82], "r²SCAN's_standard_error": 0.2, "methods'_agreement_beyond_0.05_eV": {"on_each_member's_sign": {"agree": 6, "disagree": 0}, "on_each_pair's_order": {"agree": 13, "disagree": 1, "too_close_to_tell": 1}}}, "top_over_the_element_eV": {"count": 6, "mean": {"r²SCAN": 0.17, "PBEsol": 0.1}, "r²SCAN's_range": [-0.54], "r²SCAN's_standard_error": 0.21, "methods'_agreement_beyond_0.05_eV": {"on_each_member's_sign": {"agree": 6, "disagree": 0}, "on_each_pair's_order": {"agree": 15, "disagree": 0}}}}, "voids": [{"cell": 1, "took_the_site_of_a_host_atom": "Nb", "solution_energy_eV": {"r²SCAN": -1.01, "PBEsol": -1.03, "RPBE": -0.74}, "barrier_eV": {"r²SCAN": 1.26, "PBEsol": 1.27, "RPBE": 1.06}, "top_over_the_element_eV": {"r²SCAN": 0.26, "PBEsol": 0.24, "RPBE": 0.32}, "end_over_start_eV": {"r²SCAN": -0.34, "PBEsol": -0.38, "RPBE": -0.37}, "log10_of_the_hop's_rate_per_s": {"100 °C": {"r²SCAN": -4.2, "PBEsol": -4.2, "RPBE": -1.4, "spread": 2.8}, "400 °C": {"r²SCAN": 3.7, "PBEsol": 3.7, "RPBE": 5.2, "spread": 1.5}}, "in_r²SCAN": {"start's_distance_from_the_void_Å": 2.2, "at_the_start": {"neighbours": {"Nb": {"count": 6, "shortest_Å": 2.57, "mean_Å": 2.79}, "Ni": {"count": 5, "shortest_Å": 2.37, "mean_Å": 2.43}}, "charge_e": -0.49, "volume_Å³": 14.5, "moment_μB": 0.0, "atoms_near": "Ni -0.72 0.38 2.22; Ni -0.36 -2.03 1.21; Ni 1.22 1.66 1.24; Ni 1.41 -1.93 -0.47; Ni 0.41 2.32 -0.98; Nb -2.57 -0.01 -0.06; Nb -0.24 0.15 -2.63; Nb 2.35 0.54 -1.10; Nb 1.86 -0.82 1.80; Nb -1.19 2.65 0.97; Nb -1.10 -2.62 -1.26; Nb -2.34 2.07 -1.59"}, "host_atoms_displaced_over_1_Å_at_the_start": {"Nb": 1, "Ni": 2}, "rise_in_the_cell's_pressure_on_insertion_GPa": 1.97, "estimated_change_at_a_relaxed_volume_eV": {"solution_energy": -0.08, "barrier": -0.04}, "at_the_top": {"neighbours": {"Nb": {"count": 6, "shortest_Å": 2.52, "mean_Å": 2.76}, "Ni": {"count": 4, "shortest_Å": 2.15, "mean_Å": 2.37}}, "charge_e": -0.37, "volume_Å³": 14.3, "moment_μB": 0.0, "atoms_near": "Ni 1.80 -0.64 0.98; Ni 1.68 0.05 -1.57; Ni -0.74 -0.53 2.14; Nb -1.87 -1.64 -0.39; Nb -0.70 1.78 -1.78; Nb -2.13 1.40 0.85; Nb 1.77 2.05 -0.10; Ni 1.15 -2.35 -0.75; Nb -0.23 -1.20 -2.57; Nb 1.26 0.86 2.79; Nb 0.13 -2.82 1.58; Ni -2.89 0.69 -1.77"}, "moving_most_across_the_top": "Ni, 5.1 Å from the guest", "at_the_end": {"neighbours": {"Nb": {"count": 6, "shortest_Å": 2.63, "mean_Å": 2.8}, "Ni": {"count": 5, "shortest_Å": 2.27, "mean_Å": 2.44}}, "charge_e": -0.36, "volume_Å³": 14.3, "moment_μB": 0.0}, "jump_Å": 2.58, "neighbours_left_behind": 5, "other_atoms_that_moved_over_1_Å": ["Ni 2.7", "Ni 2.3", "Ni 2.3", "Nb 2.1"], "band": [[0.0, 0.0], [0.2, 0.19], [0.8, 0.88], [1.4, 1.19], [1.9, 1.24], [2.0, 1.17], [2.1, 0.88], [2.1, 0.75], [2.2, 0.36], [2.4, -0.03], [2.6, -0.32]], "other_bands'_tops_eV": ["2.25 (unfinished)", "2.37 (unfinished)", "2.37 (unfinished)"], "moved_with_spin": false, "rise_in_the_cell's_pressure_from_start_to_top_GPa": 0.43}}, {"cell": 1, "solution_energy_eV": {"r²SCAN": -2.23, "PBEsol": -2.27, "RPBE": -1.91}, "barrier_eV": {"r²SCAN": 1.96, "PBEsol": 1.96, "RPBE": 1.79}, "top_over_the_element_eV": {"r²SCAN": -0.27, "PBEsol": -0.31, "RPBE": -0.13}, "end_over_start_eV": {"r²SCAN": 0.75, "PBEsol": 0.72, "RPBE": 0.66}, "log10_of_the_hop's_rate_per_s": {"100 °C": {"r²SCAN": -13.5, "PBEsol": -13.5, "RPBE": -11.2, "spread": 2.3}, "400 °C": {"r²SCAN": -1.5, "PBEsol": -1.5, "RPBE": -0.2, "spread": 1.3}}, "in_r²SCAN": {"start's_distance_from_the_void_Å": 0.4, "at_the_start": {"neighbours": {"Nb": {"count": 4, "shortest_Å": 2.75, "mean_Å": 2.8}, "Ni": {"count": 6, "shortest_Å": 2.17, "mean_Å": 2.27}}, "charge_e": 0.32, "volume_Å³": 11.1, "moment_μB": 0.0}, "host_atoms_displaced_over_1_Å_at_the_start": {}, "rise_in_the_cell's_pressure_on_insertion_GPa": 1.66, "estimated_change_at_a_relaxed_volume_eV": {"solution_energy": -0.05, "barrier": -0.06}, "at_the_top": {"neighbours": {"Nb": {"count": 3, "shortest_Å": 2.71, "mean_Å": 2.81}, "Ni": {"count": 6, "shortest_Å": 2.17, "mean_Å": 2.31}}, "charge_e": 0.32, "volume_Å³": 12.1, "moment_μB": 0.0}, "moving_most_across_the_top": "the guest", "at_the_end": {"neighbours": {"Nb": {"count": 5, "shortest_Å": 2.62, "mean_Å": 2.72}, "Ni": {"count": 5, "shortest_Å": 2.28, "mean_Å": 2.41}}, "charge_e": -0.27, "volume_Å³": 13.7, "moment_μB": 0.0}, "jump_Å": 2.38, "neighbours_left_behind": 6, "other_atoms_that_moved_over_1_Å": ["Ni 2.6", "Ni 2.2"], "band": [[0.0, 0.0], [0.2, 0.48], [0.2, 1.58], [0.7, 1.96], [1.6, 1.71], [2.2, 1.65], [2.3, 1.59], [2.3, 1.03], [2.4, 0.65]], "other_bands'_tops_eV": ["2.01", "2.01", "2.32", "2.32"], "moved_with_spin": false, "rise_in_the_cell's_pressure_from_start_to_top_GPa": 0.74}}, {"cell": 2, "took_the_site_of_a_host_atom": "Nb", "solution_energy_eV": {"r²SCAN": -0.4, "PBEsol": -0.55, "RPBE": -0.45}, "barrier_eV": {"r²SCAN": 1.21, "PBEsol": 1.27, "RPBE": 1.23}, "top_over_the_element_eV": {"PBEsol": 0.72, "RPBE": 0.77}, "end_over_start_eV": {"r²SCAN": 0.11, "PBEsol": 0.23, "RPBE": 0.27}, "log10_of_the_hop's_rate_per_s": {"100 °C": {"r²SCAN": -3.4, "PBEsol": -4.3, "RPBE": -3.7, "spread": 0.9}, "400 °C": {"r²SCAN": 4.1, "PBEsol": 3.6, "RPBE": 4.0, "spread": 0.5}}, "in_r²SCAN": {"start's_distance_from_the_void_Å": 1.4, "at_the_start": {"neighbours": {"Nb": {"count": 6, "shortest_Å": 2.6, "mean_Å": 2.69}, "Ni": {"count": 4, "shortest_Å": 2.37, "mean_Å": 2.52}}, "charge_e": -0.65, "volume_Å³": 15.1, "moment_μB": 0.0, "atoms_near": "Ni -1.66 -0.64 -1.56; Ni -1.92 -1.26 0.77; Nb 2.13 0.45 1.42; Ni 2.33 -0.33 -1.12; Nb -2.10 1.56 -0.08; Nb 0.26 -2.56 -0.61; Ni 0.02 2.28 1.38; Nb 1.13 2.26 -0.97; Nb 0.02 -1.53 2.32; Nb 0.44 -0.12 -2.78; Ni -1.36 0.53 2.43; Ni 2.33 -1.88 0.85; Ni -1.25 1.65 -2.61"}, "host_atoms_displaced_over_1_Å_at_the_start": {"Nb": 1, "Ni": 1}, "rise_in_the_cell's_pressure_on_insertion_GPa": 1.96, "estimated_change_at_a_relaxed_volume_eV": {"solution_energy": -0.08, "barrier": -0.05}, "at_the_top": {"neighbours": {"Nb": {"count": 5, "shortest_Å": 2.5, "mean_Å": 2.75}, "Ni": {"count": 4, "shortest_Å": 2.19, "mean_Å": 2.41}}, "charge_e": -0.15, "volume_Å³": 14.1, "moment_μB": 0.0, "atoms_near": "Ni -1.81 -0.08 1.23; Ni -1.61 0.56 -1.42; Ni 2.19 -0.69 0.78; Nb 1.12 -1.77 -1.37; Nb 1.31 1.82 1.14; Ni -2.13 -1.68 -0.62; Nb 0.62 1.15 -2.52; Nb 0.55 -0.33 2.80; Ni 2.62 0.82 -0.98; Nb -1.73 2.47 0.25; Ni -0.89 -1.26 -2.74; Nb -1.27 -2.59 1.65; Ni -1.05 1.70 2.79; Ni 1.20 -2.62 1.94"}, "moving_most_across_the_top": "the guest", "at_the_end": {"neighbours": {"Nb": {"count": 3, "shortest_Å": 2.55, "mean_Å": 2.67}, "Ni": {"count": 6, "shortest_Å": 2.1, "mean_Å": 2.28}}, "charge_e": 0.23, "volume_Å³": 11.2, "moment_μB": 0.0}, "jump_Å": 3.29, "neighbours_left_behind": 7, "other_atoms_that_moved_over_1_Å": ["Nb 1.7", "Ni 1.5", "Ni 1.4", "Ni 1.0"], "band": [[0.0, 0.0], [0.3, 0.58], [0.7, 1.0], [1.3, 1.17], [2.1, 0.82], [2.6, 0.41], [2.5, 0.34], [2.5, 0.52], [2.9, 0.81], [3.2, 0.52], [3.3, 0.17]], "other_bands'_tops_eV": ["1.17", "1.40", "1.45", "1.71", "1.82 (unfinished)"], "moved_with_spin": false, "rise_in_the_cell's_pressure_from_start_to_top_GPa": 0.59}}, {"cell": 2, "took_the_site_of_a_host_atom": "Nb", "solution_energy_eV": {"r²SCAN": -0.24, "PBEsol": -0.29, "RPBE": -0.18}, "barrier_eV": {"r²SCAN": 0.82, "PBEsol": 0.75, "RPBE": 0.62}, "top_over_the_element_eV": {"r²SCAN": 0.58, "PBEsol": 0.47, "RPBE": 0.44}, "end_over_start_eV": {"r²SCAN": 0.13, "PBEsol": 0.07, "RPBE": -0.01}, "log10_of_the_hop's_rate_per_s": {"100 °C": {"r²SCAN": 1.8, "PBEsol": 2.7, "RPBE": 4.5, "spread": 2.7}, "400 °C": {"r²SCAN": 7.0, "PBEsol": 7.5, "RPBE": 8.5, "spread": 1.5}}, "in_r²SCAN": {"start's_distance_from_the_void_Å": 1.4, "at_the_start": {"neighbours": {"Nb": {"count": 6, "shortest_Å": 2.57, "mean_Å": 2.79}, "Ni": {"count": 4, "shortest_Å": 2.22, "mean_Å": 2.35}}, "charge_e": -0.34, "volume_Å³": 14.1, "moment_μB": 0.0, "atoms_near": "Ni 1.25 -1.82 -0.23; Ni -0.19 -0.29 -2.24; Ni -1.10 1.05 1.81; Ni 1.04 1.69 -1.58; Nb -1.79 1.65 -0.80; Nb 0.49 -1.09 2.43; Nb 2.46 0.35 1.09; Nb 0.88 2.63 0.72; Nb -2.60 -0.79 0.93; Nb -1.38 -2.31 -1.39; Ni -0.79 -2.77 1.05; Ni 2.38 -0.35 -2.14; Ni 1.03 1.35 2.99"}, "host_atoms_displaced_over_1_Å_at_the_start": {"Nb": 1, "Ni": 2}, "rise_in_the_cell's_pressure_on_insertion_GPa": 2.26, "estimated_change_at_a_relaxed_volume_eV": {"solution_energy": -0.1, "barrier": -0.01}, "at_the_top": {"neighbours": {"Nb": {"count": 5, "shortest_Å": 2.4, "mean_Å": 2.6}, "Ni": {"count": 5, "shortest_Å": 2.26, "mean_Å": 2.45}}, "charge_e": -0.47, "volume_Å³": 13.6, "moment_μB": 0.0, "atoms_near": "Ni -0.34 -2.22 0.19; Ni -0.81 1.97 0.81; Nb -2.39 -0.24 0.00; Nb 1.98 0.67 -1.22; Ni -0.90 -0.74 2.15; Nb 1.91 -0.67 1.50; Ni 1.39 1.66 1.49; Ni 1.71 -1.83 -0.90; Nb -0.74 1.94 -1.75; Nb -0.68 -1.65 -2.32; Ni 0.64 0.33 -3.38"}, "moving_most_across_the_top": "the guest", "at_the_end": {"neighbours": {"Nb": {"count": 5, "shortest_Å": 2.55, "mean_Å": 2.7}, "Ni": {"count": 4, "shortest_Å": 2.15, "mean_Å": 2.22}}, "charge_e": -0.04, "volume_Å³": 12.2, "moment_μB": 0.0}, "jump_Å": 2.6, "neighbours_left_behind": 6, "other_atoms_that_moved_over_1_Å": ["Nb 2.3", "Ni 1.7", "Ni 1.5", "Ni 1.1", "Ni 1.0"], "band": [[0.0, 0.0], [0.1, 0.35], [0.3, 0.23], [0.6, 0.22], [0.9, 0.04], [1.2, 0.33], [1.4, 0.79], [1.7, 0.52], [1.8, 0.31], [2.1, 0.34], [2.6, 0.03]], "band's_warnings": ["neb_end_point"], "other_bands'_tops_eV": ["1.54", "1.54", "1.42 (unfinished)", "2.23 (unfinished)", "2.24 (unfinished)"], "moved_with_spin": false, "rise_in_the_cell's_pressure_from_start_to_top_GPa": 0.15}}, {"cell": 3, "took_the_site_of_a_host_atom": "Ni", "solution_energy_eV": {"PBEsol": -1.88, "RPBE": -1.59}, "barrier_eV": {"PBEsol": 1.97, "RPBE": 1.78}, "top_over_the_element_eV": {"PBEsol": 0.1}, "end_over_start_eV": {"PBEsol": 0.76, "RPBE": 0.62}, "log10_of_the_hop's_rate_per_s": {"100 °C": {"r²SCAN": -13.9, "PBEsol": -13.8, "RPBE": -11.2, "spread": 2.7}, "400 °C": {"r²SCAN": -1.7, "PBEsol": -1.6, "RPBE": -0.2, "spread": 1.5}}, "in_r²SCAN": {"start's_distance_from_the_void_Å": 2.6, "at_the_start": {"neighbours": {"Nb": {"count": 4, "shortest_Å": 2.63, "mean_Å": 2.79}, "Ni": {"count": 6, "shortest_Å": 2.18, "mean_Å": 2.31}}, "charge_e": 0.05, "volume_Å³": 12.3, "moment_μB": 0.0, "atoms_near": "Ni 1.56 0.94 1.20; Ni -2.18 0.39 -0.05; Ni -0.67 0.56 -2.12; Ni -1.20 -1.49 1.32; Ni -0.89 1.00 2.02; Ni 1.34 1.67 -1.14; Nb 2.06 -1.20 -1.11; Nb -1.41 -1.94 -1.29; Nb 1.29 -1.37 2.17; Nb -0.71 2.84 -0.04; Ni 0.55 -3.04 0.41"}, "host_atoms_displaced_over_1_Å_at_the_start": {"Ni": 1}, "rise_in_the_cell's_pressure_on_insertion_GPa": 1.7, "estimated_change_at_a_relaxed_volume_eV": {"solution_energy": -0.06, "barrier": -0.08}, "at_the_top": {"neighbours": {"Nb": {"count": 4, "shortest_Å": 2.66, "mean_Å": 2.87}, "Ni": {"count": 7, "shortest_Å": 2.28, "mean_Å": 2.47}}, "charge_e": -0.07, "volume_Å³": 14.1, "moment_μB": 0.0, "atoms_near": "Ni 0.83 1.43 1.57; Ni -1.29 1.16 -1.60; Ni 0.29 -1.82 -1.57; Ni -1.58 -0.80 1.76; Ni 0.81 2.28 -0.61; Ni 0.15 -2.42 0.81; Nb -2.20 -1.24 -0.85; Ni -2.45 1.02 0.50; Nb 2.49 -0.71 -1.14; Nb 0.91 -0.80 2.60; Nb 0.86 1.21 -2.72; Ni -1.47 1.67 2.57"}, "moving_most_across_the_top": "Nb, 2.8 Å from the guest", "at_the_end": {"neighbours": {"Nb": {"count": 4, "shortest_Å": 2.76, "mean_Å": 2.82}, "Ni": {"count": 6, "shortest_Å": 2.22, "mean_Å": 2.34}}, "charge_e": 0.1, "volume_Å³": 12.8, "moment_μB": 0.0}, "jump_Å": 3.1, "neighbours_left_behind": 7, "other_atoms_that_moved_over_1_Å": ["Ni 2.9", "Nb 2.6", "Ni 2.3", "Ni 1.9"], "band": [[0.0, 0.0], [0.2, 0.39], [0.5, 1.11], [0.7, 1.85], [0.9, 2.09], [1.1, 1.94], [1.7, 1.84], [2.0, 1.57], [2.2, 1.59], [2.9, 1.3], [3.1, 0.91]], "other_bands'_tops_eV": ["2.19", "2.28", "2.29", "2.07 (to no well)", "2.10 (to no well)", "2.41 (unfinished)", "2.52 (unfinished)"], "moved_with_spin": false, "rise_in_the_cell's_pressure_from_start_to_top_GPa": 0.88}}, {"cell": 3, "solution_energy_eV": {"r²SCAN": -1.54, "PBEsol": -1.63, "RPBE": -1.4}, "barrier_eV": {"r²SCAN": 1.0, "PBEsol": 1.01, "RPBE": 0.95}, "top_over_the_element_eV": {"r²SCAN": -0.54, "PBEsol": -0.62, "RPBE": -0.46}, "end_over_start_eV": {"r²SCAN": 0.46, "PBEsol": 0.5, "RPBE": 0.46}, "log10_of_the_hop's_rate_per_s": {"100 °C": {"r²SCAN": -0.6, "PBEsol": -0.7, "RPBE": 0.1, "spread": 0.8}, "400 °C": {"r²SCAN": 5.7, "PBEsol": 5.6, "RPBE": 6.0, "spread": 0.4}}, "in_r²SCAN": {"start's_distance_from_the_void_Å": 0.4, "at_the_start": {"neighbours": {"Nb": {"count": 4, "shortest_Å": 2.53, "mean_Å": 2.66}, "Ni": {"count": 6, "shortest_Å": 2.17, "mean_Å": 2.35}}, "charge_e": 0.05, "volume_Å³": 11.8, "moment_μB": 0.0, "atoms_near": "Ni -1.46 -0.70 -1.45; Ni 2.18 0.49 0.14; Ni -0.48 -2.14 0.48; Ni -0.62 -0.06 2.16; Ni -1.53 1.77 -0.87; Nb 0.29 2.30 1.02; Nb 0.54 1.40 -2.19; Nb 1.17 -1.55 -1.82; Ni -2.54 -0.43 0.91; Nb 1.57 -1.41 1.85; Ni 1.75 0.88 2.73"}, "host_atoms_displaced_over_1_Å_at_the_start": {}, "rise_in_the_cell's_pressure_on_insertion_GPa": 1.76, "estimated_change_at_a_relaxed_volume_eV": {"solution_energy": -0.06, "barrier": -0.03}, "at_the_top": {"neighbours": {"Nb": {"count": 3, "shortest_Å": 2.49, "mean_Å": 2.77}, "Ni": {"count": 6, "shortest_Å": 2.16, "mean_Å": 2.3}}, "charge_e": 0.41, "volume_Å³": 11.4, "moment_μB": 0.0, "atoms_near": "Ni -1.42 -1.37 0.89; Ni -0.38 1.56 -1.45; Ni 0.75 -0.74 1.90; Ni 0.05 -1.29 -1.75; Ni -1.53 1.79 0.74; Nb 1.68 1.73 0.63; Ni 0.88 -2.53 0.15; Nb -2.42 0.02 -1.32; Nb 1.79 0.80 -2.37; Nb -0.39 1.16 3.08; Ni 3.37 -0.15 -0.15"}, "moving_most_across_the_top": "the guest", "at_the_end": {"neighbours": {"Nb": {"count": 4, "shortest_Å": 2.57, "mean_Å": 2.7}, "Ni": {"count": 5, "shortest_Å": 2.12, "mean_Å": 2.22}}, "charge_e": 0.3, "volume_Å³": 11.2, "moment_μB": 0.0}, "jump_Å": 2.25, "neighbours_left_behind": 5, "other_atoms_that_moved_over_1_Å": [], "band": [[0.0, 0.0], [0.3, 0.24], [0.9, 0.79], [1.5, 0.94], [1.8, 0.8], [2.1, 0.51], [2.2, 0.43]], "other_bands'_tops_eV": ["0.94", "1.47 (unfinished)", "1.83 (unfinished)"], "moved_with_spin": false, "rise_in_the_cell's_pressure_from_start_to_top_GPa": 0.4}}], "run_times": ["a search for paths on the learned potential PET-MAD-S 1.6 (101 atoms): 2,614 s on 16 vCPUs (AMD EPYC).", "r²SCAN relaxations and elastic bands in our DFT code, for a guest in a void, 14 runs (101 atoms): 24 to 101 s each on one H100.", "searches for saddles and their ends with a learned potential, and not DFT, 6 runs (101 atoms): 83 to 211 s each on one shared H100.", "searches for lower electronic states, and single points in r²SCAN, PBEsol and RPBE, in our DFT code, 6 runs (101 atoms): 109 to 135 s each on one H100.", "r²SCAN relaxation of an element's crystal in our DFT code (2 atoms): 6 s on 8 vCPUs (AMD EPYC).", "PBEsol relaxation of an element's crystal in our DFT code (2 atoms): 5 s on 8 vCPUs (AMD EPYC).", "RPBE relaxation of an element's crystal in our DFT code (2 atoms): 6 s on 8 vCPUs (AMD EPYC).", "searches for lower electronic states, and single points in r²SCAN, PBEsol and RPBE, in our DFT code, 3 runs (100 atoms): 40 to 52 s each on one H200."]}